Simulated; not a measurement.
{"formula": "Sr3Pd6Sb5", "space_group": "Pmmn", "property": "relaxed structure and formation energy", "method": {"name": "r²SCAN", "program": "dft", "known_error": "On compounds other than oxides and halides in our tests, it missed measured formation enthalpies by 0.06 eV per atom and volumes by 1.6% on average. Its competing phases and elements may have used any of our builds. Put on one zero, their energies agreed within 0.13 meV per atom in nine of ten, but about one magnetic run in fifty ended in another state."}, "notes": ["The values with spin–orbit coupling rest on a further run, with no atom moved. All the others leave it out.", "The hull is built from a list of measured and predicted phases of these elements, in the same method. Most of those were relaxed by a learned potential and then loosely by DFT, which in a few left the potential's cell as it was.", "In our tests the cohesive energies of 22 transition metals missed by 0.4 eV per atom on average, and a compound carries its elements' errors in proportion.", "The states at the Fermi level are averaged over about 0.1 eV.", "A label such as Sr1 counts that element's sites, in the structure's order.", "The formation energy is relative to fcc Sr (ferromagnetic in r²SCAN, unlike the real metal; the moments lower that metal by about 8 meV per Sr atom), fcc Pd (ferromagnetic in r²SCAN, unlike the real metal; the moments lower that metal by about 10 meV per Pd atom) and rhombohedral Sb.", "Our list of phases has no other structure of this formula, so none was compared."], "values": {"formation_energy_eV_per_atom": -0.832, "energy_above_hull_meV_per_atom": 10, "cohesive_energy_eV_per_atom": 3.88, "band_gap_eV": 0.0, "states_at_fermi_level_per_eV_per_atom": 0.4, "unenhanced_sommerfeld_coefficient_mJ_per_K2_per_mol_of_atoms": 0.95, "density_g_per_cm3": 7.75, "volume_Å3_per_atom": 23.12, "magnetic_order": "none", "formation_energy_with_spin_orbit_eV_per_atom": -0.827, "band_gap_with_spin_orbit_eV": 0.0, "states_at_fermi_level_with_spin_orbit_per_eV_per_atom": 0.41, "dimensions_of_bonding": 3, "is_polar": false, "nearest_neighbours_Å": {"Pd–Sb": 2.67, "Pd–Pd": 2.81, "Sr–Sb": 3.33, "Sr–Pd": 3.35}, "neighbours": {"Sr1": "6 Sb (2 at 3.33 and 4 at 3.43 Å) and 10 Pd at 3.39 to 3.72 Å [1 more Sb at 4.02 Å]", "Sr2": "8 Pd at 3.35 to 3.78 Å and 6 Sb (2 at 3.37, 2 at 3.38 and 2 at 3.43 Å) [1 more Sb at 4.00 Å]", "Pd1 and Pd3": "4 Sb at 2.67 to 2.71 Å, 4 Pd at 3.18 to 3.21 Å and 4 Sr at 3.39 to 3.56 Å", "Pd2": "2 Pd at 2.81 Å, 4 Sb at 2.82 Å and 4 Sr (2 at 3.44 and 2 at 3.52 Å)", "Pd4": "4 Sb (1 at 2.70, 2 at 2.73 and 1 at 2.74 Å), 1 Pd at 2.81 Å and 5 Sr (2 at 3.35, 2 at 3.72 and 1 at 3.78 Å) [2 more Pd at 3.63 Å]", "Sb1": "4 Pd (2 at 2.67 and 2 at 2.69 Å) and 4 Sr at 3.43 Å [1 more Sr at 4.02 Å]", "Sb2": "5 Pd (2 at 2.73, 1 at 2.74 and 2 at 2.82 Å) and 3 Sr (1 at 3.33 and 2 at 3.37 Å) [1 more Sr at 4.00 Å]", "Sb3": "5 Pd at 2.67 to 2.71 Å and 4 Sr (2 at 3.38 and 2 at 3.43 Å)"}, "shortest_distances_of_other_pairs_Å": {"Sb–Sb": 3.41}, "lowest_mixture_of_other_formulas": [{"formula": "SrPd3Sb2", "space_group": "C2/m", "share_of_atoms": 0.429, "formation_energy_eV_per_atom": -0.769, "structure_is_from": "Alexandria"}, {"formula": "Sr3Pd4Sb4", "space_group": "Immm", "share_of_atoms": 0.393, "formation_energy_eV_per_atom": -0.929, "structure_is_from": "Alexandria"}, {"formula": "SrPd2Sb2", "space_group": "P4/nmm", "share_of_atoms": 0.179, "formation_energy_eV_per_atom": -0.828, "structure_is_from": "the Materials Project"}], "energy_above_that_mixture_meV_per_atom": 10}, "structure": {"origin_choice": 2, "cell": {"a": 4.484, "b": 13.63, "c": 10.59}, "sites": [["Sr", "2a", 0.25, 0.25, 0.2472], ["Sr", "4e", 0.25, 0.5838, 0.252], ["Pd", "2b", 0.25, 0.75, -0.007], ["Pd", "2b", 0.25, 0.75, 0.4964], ["Pd", "4e", 0.25, 0.0843, 1.0016], ["Pd", "4e", 0.25, 0.5632, 0.6077], ["Sb", "2a", 0.25, 0.25, 0.8671], ["Sb", "4e", 0.25, 0.1251, 0.5169], ["Sb", "4e", 0.25, 0.5796, 0.8617]], "relaxed_in": "r²SCAN", "before_relaxation": {"source": "a calculated one from the Alexandria database", "space_group": "Pmmn", "origin_choice": 2, "cell": {"a": 4.534, "b": 13.84, "c": 10.384}, "sites": [["Sr", "2a", 0.25, 0.25, 0.2438], ["Sr", "4e", 0.25, 0.578, 0.2497], ["Pd", "2b", 0.25, 0.75, 0.0052], ["Pd", "2b", 0.25, 0.75, 0.4964], ["Pd", "4e", 0.25, 0.0937, 0.9976], ["Pd", "4e", 0.25, 0.5621, 0.6031], ["Sb", "2a", 0.25, 0.25, 0.845], ["Sb", "4e", 0.25, 0.1271, 0.5215], ["Sb", "4e", 0.25, 0.5789, 0.8671]]}}, "notes_on_the_results": {"notes": ["DFT reaches this structure both by itself and after a learned potential has taken the relaxation's first steps. No distortion of lower symmetry was looked for, except any that an order of spins or orbitals brings, so the crystal may be unstable against one.", "No lower state came from starting with parallel spins."]}, "run_times": {"relaxation_and_ground_state": ["The learned potential PET-MAD, first guess at the structure, which DFT may not use (28 atoms): 16 s on 4 vCPUs (AMD EPYC).", "r²SCAN single point, 2 runs (28 atoms, 16 k-points, spin-polarised): 50 to 51 s each on 4 vCPUs (Intel Xeon).", "r²SCAN single point, 4 runs (28 atoms): from 17 s (60 k-points, light settings) to 47 s (144 k-points) on 16 vCPUs (Intel Xeon), summing to 2.0 min.", "r²SCAN relaxation, 2 runs (28 atoms): 24 s (30 k-points, 6 steps) and 48 s (72 k-points, 7 steps) on 16 vCPUs (Intel Xeon).", "r²SCAN single point with band energies (28 atoms, 72 k-points, bands at 102 k-points): 1.9 min on 16 vCPUs (Intel Xeon).", "r²SCAN single point with density of states (28 atoms, 63 k-points, 504-point k-mesh for the density of states): 63 s on 16 vCPUs (Intel Xeon).", "r²SCAN+SOC single point with density of states (28 atoms, 63 k-points, 504-point k-mesh for the density of states): 3.6 min on 16 vCPUs (Intel Xeon).", "Together these used 2.7 vCPU-hours."]}}